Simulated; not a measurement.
{"formula": "Ca6Ag2Al", "space_group": "Fmmm", "property": "Bader charges", "method": {"name": "r²SCAN, with Bader's analysis of the density", "program": "our DFT code", "known_error": "In our tests on over 100 crystals, our DFT code's and VASP's mean charges of an element differed by 0.01 e in the median, and by about 0.3 e at most, in perchlorates, where our DFT code's match a calculation with all the electrons."}, "notes": ["A Bader charge is not an oxidation state: in a salt it's usually smaller, and in an alloy it also counts how the atoms share the space.", "Our own script averages the atoms' charges, and gives any maximum of the density on a bond between two like atoms of a non-metal or metalloid to those atoms.", "Electrons between the atoms, as in an electride, count as an atom's unless the density has a maximum there."], "structure": {"cell": {"a": 5.275, "b": 13.372, "c": 15.845}, "sites": [["Ca", "8h", 0, 0.3616, 0], ["Ca", "16m", 0, 0.1331, 0.169], ["Ag", "8i", 0, 0, 0.3424], ["Al", "4a", 0, 0, 0]], "relaxed_in": "r²SCAN", "starting_structure": "a calculated one from the Alexandria database"}, "values": {"mean_charges_e": {"Ca": 1.17, "Ag": -2.36, "Al": -2.26}, "mean_basin_volumes_Å3": {"Ca": 19.7, "Ag": 54.2, "Al": 52.6}}, "ground_state": {"method": "r²SCAN", "program": "our DFT code", "energy_above_hull_meV_per_atom": 40, "magnetic_order": "none"}, "run_times": {"this_property": ["Our DFT code, r²SCAN single point with Bader charges (9 atoms, 320 k-points): 44 s on 4 vCPUs (Intel Xeon)."]}}